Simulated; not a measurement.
{"formula": "Ni2W(CN)8", "space_group": "I4/mcm", "property": "relaxed structure and formation energy", "method": {"name": "r²SCAN", "program": "dft", "known_error": "On compounds other than oxides and halides in our tests, it missed measured formation enthalpies by 0.06 eV per atom and volumes by 1.6% on average. Its competing phases and elements may have used one too. Put on one zero, their energies agreed within 0.13 meV per atom in nine of ten, but about one magnetic run in fifty ended in another state."}, "notes": ["A learned potential took the relaxation's first steps, and DFT finished it. No distortion of lower symmetry was looked for, except any that an order of spins or orbitals brings, so the crystal may be unstable against one.", "The values with spin–orbit coupling rest on a further run, with no atom moved. All the others leave it out.", "The hull is built from a list of measured and predicted phases of these elements, in the same method. Most of those were relaxed by a learned potential and then loosely by DFT, which in a few left the potential's cell as it was.", "In our tests the cohesive energies of 22 transition metals missed by 0.4 eV per atom on average, and a compound carries its elements' errors in proportion.", "Our list of phases has no other structure of this formula, so none was compared.", "The gap in r²SCAN is typically 20 to 30% too narrow, by our tests."], "values": {"formation_energy_eV_per_atom": 0.34, "energy_above_hull_meV_per_atom": 420, "cohesive_energy_eV_per_atom": 5.79, "band_gap_eV": 1.18, "gap_is_direct": true, "least_direct_gap_eV": 1.18, "density_g_per_cm3": 2.27, "volume_Å3_per_atom": 19.63, "magnetic_order": "none", "formation_energy_with_spin_orbit_eV_per_atom": 0.344, "band_gap_with_spin_orbit_eV": 1.18, "least_direct_gap_with_spin_orbit_eV": 1.18, "dimensions_of_bonding": 3, "is_polar": false, "nearest_neighbours_Å": {"C–N": 1.16, "Ni–N": 1.82, "W–C": 2.14}, "neighbours": {"Ni": "4 N at 1.82 Å [NiN₄ square]", "W": "8 C at 2.14 Å [WC₈ square antiprism]", "C": "1 N at 1.16 Å and 1 W at 2.14 Å (N–C–W 176°)", "N": "1 C at 1.16 Å and 1 Ni at 1.82 Å (C–N–Ni 167°)"}, "lowest_mixture_of_other_formulas": [{"formula": "C", "share_of_atoms": 0.421}, {"formula": "N2", "space_group": "Pa-3", "share_of_atoms": 0.342, "formation_energy_eV_per_atom": -0.016, "structure_is_from": "the Materials Project"}, {"formula": "W2N3", "space_group": "Cm", "share_of_atoms": 0.132, "formation_energy_eV_per_atom": -0.562, "structure_is_from": "the Materials Project"}, {"formula": "Ni", "share_of_atoms": 0.105}], "energy_above_that_mixture_meV_per_atom": 420}, "structure": {"cell": {"a": 10.865, "c": 12.64}, "sites": [["Ni", "8h", 0.1852, 0.6852, 0], ["W", "4a", 0, 0, 0.25], ["C", "32m", 0.0658, 0.1492, 0.3452], ["N", "32m", 0.1061, 0.2252, 0.3992]], "relaxed_in": "r²SCAN", "before_relaxation": {"source": "a measured one from the Crystallography Open Database", "space_group": "I4/mcm", "cell": {"a": 10.949, "c": 12.728}, "sites": [["Ni", "8h", 0.1832, 0.6832, 0], ["W", "4a", 0, 0, 0.25], ["C", "32m", 0.0656, 0.1487, 0.3435], ["N", "32m", 0.1039, 0.2248, 0.3977]]}}, "measured": ["Measured at 100 K: a = 10.949 Å and c = 12.728 Å (Inorganic chemistry, 2016; COD 4344935). The relaxed volume is 2.2% smaller. In the measured cell, the relaxed fractional coordinates put every atom within 0.04 Å of its measured place."], "notes_on_the_results": {"notes": ["The formation energy is relative to ferromagnetic fcc Ni, bcc W, graphite and N₂ molecules.", "No moments survive from a start with parallel spins.", "The band gap is direct, at Γ."]}, "run_times": {"relaxation_and_ground_state": ["The learned potential PET-OMat, first guess at the structure, which DFT may not use (38 atoms): 10 s on 4 vCPUs (AMD EPYC).", "r²SCAN single point, 2 runs (38 atoms): 13 s (2×2×2 k-mesh) and 30 s (16 k-points, spin-polarised) on 4 vCPUs (AMD EPYC).", "r²SCAN single point (38 atoms, 75 k-points): 13 s on 16 vCPUs (AMD EPYC).", "r²SCAN relaxation (38 atoms, 16 k-points, 5 steps): 13 s on 16 vCPUs (AMD EPYC).", "r²SCAN single point with band energies (38 atoms, 16 k-points, bands at 25 k-points): 15 s on 16 vCPUs (AMD EPYC).", "r²SCAN single point with band energies (38 atoms, 16 k-points, bands at 3 k-points): 18 s on 4 vCPUs (AMD EPYC).", "r²SCAN+SOC single point with band energies (38 atoms, 2×2×2 k-mesh, bands at 8 k-points): 29 s on 16 vCPUs (AMD EPYC).", "Together these used 23 vCPU-minutes."]}}